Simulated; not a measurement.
{"formula": "AgNiPd2O6", "space_group": "C2/m", "property": "orbital make-up of the electronic states", "method": {"name": "r²SCAN+U (U = 2.4 eV on Ni), with Löwdin's projections of the states", "program": "our DFT code", "known_error": "In our tests on eleven compounds of Cr to Ni, VASP's U, which acts on other orbitals than our DFT code's, gave the d states 1 to 9 points more of the valence edge, in one made the lowest empty state another band's, and moved the d states' centre up by up to 0.4 eV and the anion's p down by up to 0.6 in the five where those were compared, while another choice of orbitals often changes a share by 10 to 60% of itself."}, "notes": ["Our DFT code projects the states on free atoms' orbitals, made orthogonal by Löwdin's method, and our own script averages over energy, so counts and shares are approximate.", "A shell's centre is the mean energy of the middle 80% of its filled states, over all its element's atoms, and its marks are the means around their 10% and 90% points. Its count includes its share of the bonds, so a formally empty shell has one too.", "What a shell has below the lowest energy that is counted, as in the 2s bands of N, O and F, is left out, so its count can be short.", "Energies are from the Fermi level, and states are counted down to −12 eV. A shell may have gaps between its marks, so its centre is a mean and needn't be a level. Weight in a distant band can pull a mark far out, and the centre too.", "The U lowers the filled states of the shell that it acts on and raises the empty ones, so these figures depend on its size.", "Densities of states are of both spins, and are converged to about 5%, except beside narrow peaks and in dips. Those at the Fermi level are averaged over about 0.1 eV, so beside a steep edge they take in its tail.", "The rest of the states lies in shells that aren't named, such as most elements' outer s, or in no orbital, as between the atoms. Most metals' empty p shells aren't projected on, so their neighbours' counts and shares take in part of that weight.", "The remaining notes are on the crystal's structure and ground state.", "r²SCAN+U can choose the wrong magnetic order, or give one to a crystal that really has none."], "caution": "The crystal's structure or ground state is in some doubt; see the notes after the results.", "structure": {"cell": {"a": 5.223, "b": 8.906, "c": 5.915, "beta": 106.85}, "sites": [["Ag", "2a", 0, 0, 0], ["Ni", "2d", 0, 0.5, 0.5], ["Pd", "4h", 0, 0.1668, 0.5], ["O", "4i", 0.2089, 0, 0.6897], ["O", "8j", 0.2215, 0.3427, 0.6727]], "relaxed_in": "r²SCAN+U (U = 2.4 eV on Ni)", "starting_structure": "a calculated one, made by putting other elements into a structure from the Materials Project or the Crystallography Open Database and relaxing it with the learned potential PET-OMat"}, "values": {"filled_shells": {"Ag 4d": {"electrons_per_atom": 9.8, "centre_eV": -1.96, "lower_mark_eV": -3.6, "upper_mark_eV": -0.8}, "Ni 3d": {"electrons_per_atom": 8.1, "centre_eV": -3.96, "lower_mark_eV": -6.5, "upper_mark_eV": -2.1}, "Pd 4d": {"electrons_per_atom": 7.9, "centre_eV": -4.37, "lower_mark_eV": -7.0, "upper_mark_eV": -1.6}, "O 2p": {"electrons_per_atom": 4.8, "centre_eV": -4.07, "lower_mark_eV": -6.8, "upper_mark_eV": -1.4}}, "states_at_the_fermi_level_per_eV_per_atom": 0.04, "mean_states_per_eV_per_atom_in_ranges_from_the_fermi_level": {"−1.5 to 0 eV": 0.46, "−0.3 to 0 eV": 0.12, "0 to 0.3 eV": 0.1, "0 to 1.5 eV": 0.24}, "shares_at_the_fermi_level_percent": {"O 2p": 51, "Ag 4d": 24, "Ni 3d": 16, "Pd 4d": 6, "the rest": 4}, "states_at_the_fermi_level_per_eV_per_atom_of_its_element": {"Ag 4d": 0.096, "Ni 3d": 0.062, "Pd 4d": 0.012, "O 2p": 0.033}}, "ground_state": {"method": "r²SCAN+U", "program": "our DFT code", "energy_above_hull_meV_per_atom": 44, "magnetic_order": "ferromagnetic", "kind_of_order_is_decided_in_this_method": false}, "notes_on_the_results": {"notes": ["Within 1.5 eV of the Fermi level the density of states, per eV and atom and averaged over about 0.1 eV, is highest (1.18) at the lower end of that range. Unaveraged, it is under 0.002, as in a gap or a very light band, from about +0.53 to +0.82 eV.", "The remaining notes are on the crystal's structure and ground state.", "The magnetic order is undecided, since the lowest states are too close to rank with confidence.", "The gap depends on the order: in r²SCAN+U and on the same k-points, another state, with opposed spins and no net moment, has a gap of 0.40 eV.", "The electrons with a U may settle in several states, and this is the lowest that a search found in this cell.", "The crystal comes out as a metal with its U, which suits insulators: a U favours moments, and an order of charges or orbitals that would open a gap can be missed."]}, "run_times": {"this_property": ["Our DFT code, r²SCAN+U single point with density of states (10 atoms, 448 k-points, 2,700-point k-mesh for the density of states, spin-polarised): 73 s on 16 vCPUs (AMD EPYC)."]}}